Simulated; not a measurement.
{"formula": "Bi2Co2O7", "space_group": "Fd-3m", "property": "lattice thermal conductivity", "of": {"temperature_K": 300}, "method": {"name": "harmonic phonons by finite displacements in r²SCAN+U", "program": "Our DFT code for the forces and phonopy 4.13 for the interpolation, with our own scripts for the force constants and sums", "known_error": "In our tests of r²SCAN, 11 of 136 crystals with a measured structure had an imaginary mode, and in 7 crystals whose lowest mode was at 20i to 73i cm⁻¹, VASP's lay within 9 cm⁻¹ of it."}, "notes": ["The electrons are smeared by 0.15 eV, which weakens any anomaly that comes from the Fermi surface.", "r²SCAN can invent an imaginary mode in a magnetic metal: in our test it gave a stable ferromagnet (hcp Co) a large one, in two programs.", "The k-points can move a metal's low modes far: in our tests a denser mesh raised one by half in one metal, and made a large imaginary one real in another.", "The spectrum is that of this magnetic state, and weak moments that the real metal lacks could hide an instability.", "The vibrations are calculated without spin–orbit coupling, which can shift them with such heavy atoms.", "The remaining notes are on the crystal's structure and ground state.", "r²SCAN+U can choose the wrong magnetic order, or give one to a crystal that really has none."], "caution": "Some of these results are doubtful; see the notes after them.", "values": {"conductivity_W_per_m_K": null}, "structure": {"origin_choice": 2, "cell": {"a": 9.952}, "sites": [["Bi", "16c", 0, 0, 0], ["Co", "16d", 0.5, 0.5, 0.5], ["O", "8a", 0.125, 0.125, 0.125], ["O", "48f", 0.4239, 0.125, 0.125]], "relaxed_in": "r²SCAN+U (U = 2.3 eV on Co)", "starting_structure": "a guess, made by putting other elements into another crystal's structure, and relaxing or resizing it with learned potentials"}, "ground_state": {"method": "r²SCAN+U", "program": "our DFT code", "energy_above_hull_meV_per_atom": 154, "magnetic_order": "ferromagnetic"}, "notes_on_the_results": {"notes": ["No conductivity was calculated, since the Boltzmann equation needs every phonon to be real.", "The imaginary modes weren't calculated again with more k-points, although too few can make one where the bands are steep.", "There are imaginary modes at 3 of the 3 wavevectors that were calculated. The lowest calculated mode is 56i cm⁻¹ at L. It has 100% of its kinetic energy on Bi, and moves the atoms mostly across the wavevector. Bi moves furthest. So the crystal, as calculated, would distort at 0 K, unless zero-point motion prevents it. Heat can make such a structure stable, which harmonic phonons can't show.", "The remaining notes are on the crystal's structure and ground state.", "The crystal comes out as a metal with its U, which suits insulators: a U favours moments, and an order of charges or orbitals that would open a gap can be missed."]}, "run_times": {"this_property": ["Our DFT code, r²SCAN+U single point (22 atoms, 6×6×6 k-mesh, spin-polarised): 29 s on 4 vCPUs (AMD EPYC).", "Our DFT code, r²SCAN+U single point, 19 runs (spin-polarised): from 69 s (22 atoms, 6×6×6 k-mesh) to 6.5 min (44 atoms, 108 k-points) on 16 vCPUs, summing to 72 min.", "phonopy, phonon spectrum and thermal properties from given force constants (22 atoms): 3 s on 4 vCPUs (AMD EPYC).", "phonopy, phonon density of states from given force constants (22 atoms): 2 s on 4 vCPUs (AMD EPYC).", "Together these used 19 vCPU-hours."]}}